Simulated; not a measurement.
{"formula": "Si", "space_group": "Fd-3m", "property": "sound speeds, the Debye temperature, and rough estimates of the thermal conductivity", "method": {"name": "Christoffel's equation for sound, starting from the crystal as relaxed in PBE+D3", "program": "dft", "run_in": "PBE+D3", "by_quantity": ["Debye temperature, longitudinal speed of sound, transverse speed of sound: PBE+D3, from the elastic constants"], "in_general": "The elastic constants, from strained cells in the ground state's own method, give the speeds and the Debye temperature. Cahill's model gives the conductivity of a glass, and Slack's formula a rough one for the crystal, with no scattering calculated and the anharmonicity guessed from Poisson's ratio. In our test on 51 measured crystals, with r²SCAN's elastic constants, Slack's was typically off by a factor of 2.6, either way. The ground state's own program gives the stresses. Our own scripts fit the elastic constants to them, and apply the published formulas."}, "structure": {"origin_choice": 2, "cell": {"a": 5.421}, "sites": [["Si", "8a", 0.125, 0.125, 0.125]], "relaxed_in": "PBE+D3", "starting_structure": "a measured one from the Crystallography Open Database"}, "values": {"longitudinal_sound_speed_of_a_polycrystal_in_km/s": 8.68, "shear_sound_speed_of_a_polycrystal_in_km/s": 5.2, "Debye_mean_of_the_sound_speeds_in_km/s": 5.73, "highest_sound_speed_in_any_direction_in_km/s": 9.09, "lowest_sound_speed_in_any_direction_in_km/s": 4.53, "acoustic_impedance_of_a_polycrystal_in_MRayl": 20.3, "Debye_temperature_from_the_elastic_constants_in_K": 629, "least_lattice_thermal_conductivity_at_300_K_by_Cahill's_model_in_W/(m_K)": 1.13, "lattice_thermal_conductivity_at_300_K_by_Slack's_formula_in_W/(m_K)": 69.8}, "notes_on_the_results": {"notes": ["Sound, from the elastic constants by the DFT code's PBE+D3: in a polycrystal 8.68 km/s lengthwise and 5.20 in shear, from a bulk modulus of 91.8 GPa, a shear modulus of 63.3 GPa and a density of 2.34 g/cm³. Its acoustic impedance is 20.3 MRayl.", "The three waves' speeds in km/s are 8.16, 5.71 and 5.71 along a. Over all directions they range from 4.53 to 9.09.", "Debye temperature: 629 K, from a mean speed of 5.73 km/s, which is over the single crystal's directions and weights the slowest waves most.", "Cahill's model gives 1.13 W/(m K) at 300 K for the conductivity that its lattice would have as a glass, which is roughly the least that it could have.", "Slack's formula gives 70 W/(m K) at 300 K, for 2 atoms in the primitive cell and a Grüneisen parameter of 1.36, which is only guessed from Poisson's ratio, 0.22. No scattering of phonons was calculated."]}, "run_times": {"this_calculation": ["PBE+D3 relaxation in a fixed cell for the elastic constants, 2 runs (2 atoms, 11×11×11 k-mesh, 3 steps): 5 to 7 s each on 4 vCPUs (Intel Xeon)."]}}